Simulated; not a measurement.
{"formula": "ErSi", "space_group": "Cmcm", "property": "optical response and colour of a metal", "method": {"name": "r²SCAN", "program": "our DFT code", "known_error": "In our tests on 21 metals, its reflectance near 633 nm missed the measured one by 4 percentage points in the median, but by 19 to 28 in copper, TiN and AuAl₂, and in an earlier test by 38 in VN."}, "notes": ["The spectrum is that of independent particles, without local fields or spin–orbit coupling. The free electrons' damping isn't calculated, but taken as 0.1 eV. The transitions between bands are smeared by 0.1 eV, and their lifetimes, which would smooth peaks and dips, are left out.", "A reflectance is a flat surface's at normal incidence, and the colour is that of its mirror reflection in daylight. They and ε are means over polarisations. The film is free-standing and has that mean ε, and the sunlight is AM1.5G. The sphere is far smaller than the wavelength, and a value for a range is a mean over photon energy. The dip is the lowest clear local minimum from 390 to 750 nm, and its place is only rough.", "The 4f electrons of Er are held in the core, so every transition from or to them is missing.", "The lowest plasmon is taken as the first energy at which ε₁ rises through zero with an ε₂ under 2, or under 5 if that zero is sharp. The strongest peak of energy loss can lie far higher. Over 8 eV ε₁ often grazes zero, so the plasmon can be many eV wide, and another zero could have counted. Its energy hasn't been tested against measurement.", "The remaining notes are on the crystal's structure and ground state.", "Er is calculated as trivalent, with its 4f electrons held in the core, so their moment and levels are left out. Its PAW file is pslibrary's, regenerated with an added f projector that was set by agreement with VASP."], "structure": {"cell": {"a": 4.221, "b": 10.402, "c": 3.795}, "sites": [["Er", "4c", 0, 0.1403, 0.25], ["Si", "4c", 0, 0.423, 0.25]], "relaxed_in": "r²SCAN", "starting_structure": "a measured one from the Crystallography Open Database"}, "values": {"unscreened_plasma_energy_of_free_electrons_eV": 3.99, "least_unscreened_plasma_energy_over_polarisations_eV": 2.22, "polarisation_of_plasmon_and_onset": "along c", "lowest_plasmon_eV": 15.36, "interband_onset_eV": null, "reflectance_percent": {"450 nm": 45, "550 nm": 42, "633 nm": 41, "650 nm": 40}, "permittivity_at_633_nm": {"ε1": 9.1, "ε2": 13}, "dip_in_reflectance": {"wavelength_nm": 670, "reflectance_percent": 39}, "interband_ε2": {"0.5 eV": 9.9, "0.75 eV": 20, "1 eV": 19, "1.25 eV": 15, "1.5 eV": 12, "2 eV": 14, "3 eV": 15, "5 eV": 9.7}, "colour_CIELAB": {"L*": 71, "a*": 1, "b*": -3, "C*": 3}, "sunlight_absorbed_by_an_opaque_piece_percent": 52, "daylight_through_a_10_nm_film_percent": 31, "width_of_hyperbolic_range_eV": 0.43, "absorption_of_a_small_sphere_in_water_um2_per_um3": {"400 to 700 nm": 12, "700 to 1350 nm": 7.4}, "mean_interband_ε2_from_800_to_2500_nm": 16}, "ground_state": {"method": "r²SCAN", "program": "our DFT code", "energy_above_hull_meV_per_atom": 0, "magnetic_order_without_4f_moments": "none"}, "notes_on_the_results": {"notes": ["The free electrons' plasma energy is 3.99 eV (2.2 along a, 3.0 along b and 5.8 along c). The plasmon is given for light polarised along c, where the crystal conducts best. That polarisation's ε₁ first rises through zero at 1.60 eV, but with an ε₂ of 10 that is too damped to count as a plasmon. The lowest zero that is sharp, or has little loss, is the plasmon at 15.36 eV.", "Up to 8 eV, the mean ε₂ of the transitions between bands has local peaks of 22 at 0.9 eV and 16 at 2.8 eV. For light polarised along c, the ε₂ of the transitions between bands is already over 1 at 0.3 eV, the lowest energy that is looked at, so no onset is given. A clear window, in which it stays under 1 just above the plasmon, is looked for only where the plasmon lies under 5 eV.", "At 633 nm, depending on the polarisation, it reflects 47% along a, 38% along b and 38% along c, a contrast of 10 points by the unrounded values.", "Between 0.5 and 5 eV, a small sphere of it in water absorbs with its most prominent peak at 1.62 eV, where its cross-section for each volume is 10 μm² per μm³ and ε is 0.27 + 10i for the polarisation that absorbs most. By 5 eV that cross-section has risen further, to 51. The sphere's plasmon needs ε₁ near −3.5 and a small ε₂.", "From 0.55 eV to 0.98 eV the crystal is hyperbolic: ε₁ is negative for one polarisation and positive for another, and in both larger in size than ε₂. The loss matters least at 0.80 eV, where ε is 17 + 8.9i along a, 14 + 52i along b and −30 + 13i along c. Its lower end is set by the positive ε₁, and just beyond it ε is 8.2 + 8.5i along a. Its upper end is set by the negative ε₁, and just beyond it ε is −13 + 14i along c."]}, "run_times": {"this_property": ["Our DFT code, r²SCAN single point with independent-particle optics (4 atoms, 720 k-points, 35 empty bands): 2.3 min on 4 vCPUs (AMD EPYC)."]}}